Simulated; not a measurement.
{"material": "amorphous SiO₂/largely crystalline HfO₂ with an oxide layer of 75% V and 25% Ti", "family": "dipole layers between amorphous silica and largely crystalline hafnia", "design": {"dopant": "V", "codopant": "Ti", "share": 25}, "added_cations_1e14_per_cm2": {"Ti": 1.81, "V": 5.44}, "method": "Learned potentials made this structure. NEP89 quenched the two films, and PET-MAD relaxed them, and then, with every mass set to 25 u, melted the middle of the stack at 5000 K, held it at 3200 K for 4.5 ps, cooled it to 1400 K in 9 ps and then to 100 K, and relaxed it. r²SCAN at 500 eV (PAW, Γ point, dipole correction) then relaxed it for up to 12 steps, towards 0.12 eV/Å. Atoms tagged 0 stayed where the potentials put them, and those tagged 2 moved as one body. The undoped stacks' and crystalline oxides' values were calculated beforehand in the DFT code, with the same PAW files. A threshold shift is the vacuum step of a blank, which is the same stack with a layer of HfO₂, less this stack's.", "check_against_measurements": "This method missed its check: for six elements, differences between mean shifts were 0.32 V off, where 0.25 was allowed and predicting no change gives 0.44. That supports a large change's direction, and not its size. The other quantities are unchecked. Measured with Ti alone, in other stacks: about +0.25 V for 1 nm of its oxide (Maeng et al., Applied Physics Letters 96, 082905, 2010). No measured shift was compared for V.", "limits": "There is no silicon channel, gate metal or fixed charge, and the layer was put at the interface by hand. The potentials have no explicit long-range electrostatics. PET-MAD's energies favour large dipoles more than r²SCAN's do, so it probably exaggerates differences between layers. The slab's free faces can set its gap. The melt's height is fixed by an assumed volume for each oxide, which the added thickness mostly repeats.", "note": "This is one small glass. Its step scatters from glass to glass by 0.6 to 1.2 V, depending on the layer, so only the mean of many is a prediction. A state's shares are as the DFT code divides it among the atoms, and another division would give other shares.", "zero_of_the_shifts": "The blank only adds HfO₂ to HfO₂, which should shift nothing, yet its vacuum step lies 0.26 ± 0.05 V from that of the stack with no layer, for an unknown cause. So the zero of these shifts is unsure by about that much, and those from the blank were mostly more negative than the measured ones. This layer's mean shift is negative from the blank and positive from the stack with no layer, so the calculation doesn't show which way it moves a threshold.", "threshold_shift_of_all_cells_V": {"mean": -0.222, "standard_error": 0.061, "cells": 125, "mean_from_the_stack_with_no_layer": 0.061}, "r2SCAN": {"vacuum_step_hafnia_less_silica_eV": -1.065, "slab_gap_eV": 2.13, "highest_filled_state_shares": {"O": 0.95, "Si": 0.0, "Hf": 0.02, "V": 0.02, "Ti": 0.01}, "lowest_empty_state_shares": {"O": 0.27, "Si": 0.02, "Hf": 0.01, "V": 0.7, "Ti": 0.0}, "threshold_shift_V": -0.797, "largest_force_left_eV_per_angstrom": 0.107, "dopants": {"Ti": {"effective_coordination_number": 4.08, "oxygen_bond_angstrom": 1.865, "share_of_its_oxygens_on_Si": 0.0, "share_of_its_oxygens_on_Hf": 0.9}, "V": {"effective_coordination_number": 3.73, "oxygen_bond_angstrom": 1.711, "share_of_its_oxygens_on_Si": 0.17, "share_of_its_oxygens_on_Hf": 0.7}}, "Si_O_Si_bridges": 46, "oxygens_on_one_Si": 4, "O_O_bonds": 0}, "structure_from_the_learned_potentials": {"cell_angstrom": [10.5, 10.5, 30.0], "elements": "O O O O Si O Si O O O O O Si O O Si Si Si O Si Si O O O Si O Si O O Si O O O Si O O O O O Si Si O O Si O O O O O Si Si O O O O O O Si Si O Si O O O Si Si O O Si O O Si O Hf Hf O O O O O O O O O O O O Hf O O Hf Hf O O O Hf Hf O O Hf O Hf Hf O Hf Hf Hf Hf O O Hf O Hf O O O O O O O O O O Hf O O O O Hf Hf Hf Hf O O O O Hf O Hf O O Hf O O O O O O V V O O V O Ti O O O O O O O V O V V O O O O Ti", "tags": "010011110010000101000110111100010010000011101100100010111111000110101101212112222211122112221222111211121121112222121111211121222112122222212111111111111111111111111111111", "positions_angstrom": [[7.958, 3.794, 7.769], [6.222, 8.702, 10.163], [5.118, 6.359, 5.469], [9.864, 5.05, 6.218], [2.869, 9.742, 9.687], [0.967, 2.941, 10.047], [3.477, 4.073, 10.946], [7.25, 9.986, 12.226], [9.252, 0.925, 7.92], [0.346, 1.408, 5.787], [4.914, 4.345, 11.603], [6.62, 9.999, 7.783], [1.799, 3.466, 8.731], [5.679, 4.941, 7.558], [5.818, 0.955, 5.61], [10.231, 7.752, 12.252], [1.825, 1.175, 6.465], [6.177, 8.873, 11.772], [1.164, 7.209, 6.676], [4.845, 2.131, 6.16], [5.746, 4.946, 5.925], [6.515, 3.605, 9.815], [6.628, 2.231, 11.988], [1.703, 10.051, 6.47], [1.8, 1.85, 10.964], [6.446, 7.363, 12.276], [7.677, 6.411, 11.815], [7.541, 9.202, 17.037], [5.318, 7.782, 7.798], [0.31, 5.913, 7.25], [3.46, 8.271, 6.124], [1.065, 1.134, 12.198], [8.858, 8.914, 8.949], [5.643, 9.071, 8.732], [2.686, 9.027, 11.161], [2.117, 8.838, 8.549], [7.311, 4.863, 5.46], [4.976, 3.59, 5.408], [1.847, 2.175, 7.753], [2.095, 8.552, 6.95], [9.273, 7.45, 9.506], [10.238, 9.316, 12.659], [7.739, 0.76, 10.044], [9.296, 1.217, 6.291], [8.924, 6.93, 12.712], [3.284, 3.872, 9.338], [4.357, 10.012, 9.05], [9.771, 6.56, 8.275], [8.051, 6.669, 10.244], [6.4, 3.652, 8.242], [5.002, 7.804, 6.198], [8.697, 2.614, 5.714], [10.426, 7.605, 10.65], [8.28, 0.032, 5.741], [10.19, 0.075, 10.312], [9.02, 1.226, 12.373], [2.598, 5.424, 11.286], [8.965, 0.03, 9.234], [7.593, 0.971, 11.66], [7.378, 5.397, 20.008], [6.719, 10.214, 6.145], [3.318, 1.574, 5.887], [5.481, 2.404, 7.67], [10.038, 2.168, 18.496], [10.243, 0.268, 11.933], [8.514, 4.124, 6.272], [2.364, 0.746, 9.935], [6.064, 8.851, 5.521], [6.394, 3.73, 11.403], [9.948, 0.373, 16.844], [1.253, 4.799, 7.982], [3.351, 9.072, 12.679], [6.261, 2.4, 22.768], [9.289, 9.427, 20.418], [7.726, 2.397, 24.16], [9.029, 4.431, 17.206], [1.895, 2.605, 19.585], [1.008, 5.9, 22.771], [1.009, 9.404, 22.768], [1.011, 2.403, 22.778], [8.984, 9.413, 22.57], [3.772, 7.654, 24.527], [9.928, 6.214, 18.852], [6.354, 4.472, 17.256], [2.972, 2.129, 14.499], [6.578, 4.145, 24.59], [3.736, 9.414, 22.571], [1.175, 0.878, 18.335], [4.42, 2.765, 18.8], [3.771, 4.152, 24.537], [5.148, 7.648, 23.061], [7.731, 5.897, 24.159], [3.465, 4.405, 16.434], [1.334, 7.652, 24.58], [8.987, 2.401, 22.578], [5.142, 0.65, 23.06], [6.062, 4.028, 19.205], [5.02, 7.604, 20.911], [4.372, 5.428, 18.68], [10.392, 0.653, 23.062], [4.873, 0.549, 20.992], [9.352, 2.621, 16.372], [3.895, 9.295, 20.376], [6.584, 7.648, 24.586], [4.856, 5.835, 16.578], [2.67, 4.026, 18.315], [7.731, 9.401, 24.157], [3.641, 2.034, 20.444], [10.133, 7.571, 20.948], [8.053, 3.538, 15.075], [2.481, 5.9, 24.157], [6.258, 9.399, 22.771], [2.479, 2.401, 24.165], [9.018, 4.152, 24.534], [2.672, 0.272, 19.673], [1.327, 0.65, 24.589], [2.969, 2.721, 11.663], [2.16, 1.83, 16.875], [5.389, 9.431, 18.919], [2.447, 7.765, 20.823], [9.018, 0.649, 24.535], [4.724, 4.177, 20.933], [10.126, 0.723, 20.962], [1.041, 7.401, 19.369], [6.575, 0.65, 24.586], [8.24, 0.196, 19.195], [3.769, 0.653, 24.533], [1.33, 4.154, 24.592], [10.396, 7.653, 23.058], [9.171, 2.424, 20.287], [3.741, 6.099, 20.528], [10.395, 4.149, 23.066], [7.802, 8.15, 19.738], [8.985, 5.903, 22.574], [9.023, 7.654, 24.527], [3.738, 5.898, 22.574], [2.48, 9.404, 24.155], [3.736, 2.405, 22.579], [5.143, 4.146, 23.065], [4.463, 0.388, 15.769], [6.26, 5.896, 22.775], [1.804, 3.583, 15.38], [2.999, 8.218, 18.515], [7.315, 2.666, 19.847], [2.697, 9.915, 13.867], [2.017, 5.529, 19.573], [9.88, 4.227, 20.865], [0.318, 9.356, 19.084], [2.431, 6.172, 12.848], [10.2, 5.766, 16.722], [1.038, 7.198, 17.176], [0.189, 2.543, 14.999], [6.68, 8.48, 18.437], [8.846, 6.553, 16.1], [7.574, 5.006, 15.89], [2.628, 4.958, 13.924], [7.398, 4.834, 12.024], [3.528, 7.47, 13.1], [0.402, 5.326, 15.275], [3.606, 7.442, 15.989], [1.012, 4.163, 17.256], [6.122, 5.812, 15.101], [2.445, 8.227, 16.912], [4.855, 9.531, 12.376], [2.98, 0.638, 15.312], [8.373, 0.167, 17.468], [0.924, 6.978, 13.028], [7.62, 1.497, 16.836], [6.066, 7.124, 17.734], [2.013, 9.858, 16.603], [9.003, 5.86, 20.423]]}, "structure_after_r2SCAN": {"cell_angstrom": [10.5, 10.5, 30.0], "elements": "O O O O Si O Si O O O O O Si O O Si Si Si O Si Si O O O Si O Si O O Si O O O Si O O O O O Si Si O O Si O O O O O Si Si O O O O O O Si Si O Si O O O Si Si O O Si O O Si O Hf Hf O O O O O O O O O O O O Hf O O Hf Hf O O O Hf Hf O O Hf O Hf Hf O Hf Hf Hf Hf O O Hf O Hf O O O O O O O O O O Hf O O O O Hf Hf Hf Hf O O O O Hf O Hf O O Hf O O O O O O V V O O V O Ti O O O O O O O V O V V O O O O Ti", "tags": "010011110010000101000110111100010010000011101100100010111111000110101101212112222211122112221222111211121121112222121111211121222112122222212111111111111111111111111111111", "positions_angstrom": [[7.958, 3.794, 7.769], [6.209, 8.696, 10.17], [5.118, 6.359, 5.469], [9.864, 5.05, 6.218], [2.882, 9.711, 9.688], [0.98, 2.925, 10.046], [3.482, 4.048, 10.918], [7.219, 10.01, 12.225], [9.252, 0.925, 7.92], [0.346, 1.408, 5.787], [4.906, 4.36, 11.578], [6.62, 9.999, 7.783], [1.799, 3.466, 8.731], [5.679, 4.941, 7.558], [5.818, 0.955, 5.61], [10.268, 7.736, 12.256], [1.825, 1.175, 6.465], [6.177, 8.869, 11.783], [1.164, 7.209, 6.676], [4.845, 2.131, 6.16], [5.746, 4.946, 5.925], [6.514, 3.614, 9.812], [6.627, 2.244, 11.979], [1.703, 10.051, 6.47], [1.815, 1.82, 10.948], [6.493, 7.372, 12.3], [7.706, 6.411, 11.824], [7.558, 8.466, 16.883], [5.318, 7.782, 7.798], [0.31, 5.913, 7.25], [3.46, 8.271, 6.124], [1.088, 1.112, 12.183], [8.858, 8.914, 8.949], [5.643, 9.071, 8.732], [2.708, 8.924, 11.116], [2.117, 8.838, 8.549], [7.311, 4.863, 5.46], [4.976, 3.59, 5.408], [1.847, 2.175, 7.753], [2.095, 8.552, 6.95], [9.288, 7.454, 9.512], [10.238, 9.301, 12.654], [7.746, 0.761, 10.043], [9.296, 1.217, 6.291], [8.97, 6.9, 12.71], [3.299, 3.841, 9.312], [4.357, 10.012, 9.05], [9.771, 6.56, 8.275], [8.066, 6.68, 10.254], [6.4, 3.652, 8.242], [5.002, 7.804, 6.198], [8.697, 2.614, 5.714], [10.449, 7.598, 10.649], [8.28, 0.032, 5.741], [10.202, 0.071, 10.309], [9.032, 1.224, 12.346], [2.534, 5.361, 11.239], [8.97, 0.03, 9.24], [7.592, 0.983, 11.661], [7.398, 4.442, 19.823], [6.719, 10.214, 6.145], [3.318, 1.574, 5.887], [5.481, 2.404, 7.67], [10.097, 1.244, 18.413], [10.253, 0.256, 11.936], [8.514, 4.124, 6.272], [2.373, 0.711, 9.934], [6.064, 8.851, 5.521], [6.393, 3.741, 11.4], [10.064, -0.493, 16.698], [1.253, 4.799, 7.982], [3.354, 8.877, 12.633], [6.24, 1.37, 22.627], [9.304, 8.424, 20.268], [7.705, 1.367, 24.02], [8.996, 3.604, 17.099], [1.934, 1.648, 19.491], [0.987, 4.87, 22.63], [0.987, 8.374, 22.627], [0.99, 1.373, 22.637], [8.963, 8.383, 22.429], [3.751, 6.624, 24.386], [9.955, 5.253, 18.688], [6.333, 3.507, 17.071], [3.095, 1.628, 14.512], [6.557, 3.115, 24.449], [3.714, 8.384, 22.43], [1.214, -0.108, 18.29], [4.428, 1.796, 18.619], [3.749, 3.122, 24.397], [5.127, 6.618, 22.92], [7.71, 4.867, 24.019], [3.379, 3.643, 16.257], [1.312, 6.622, 24.439], [8.965, 1.371, 22.438], [5.121, -0.38, 22.919], [6.062, 3.058, 19.02], [5.01, 6.579, 20.76], [4.418, 4.452, 18.529], [10.371, -0.377, 22.922], [4.886, -0.46, 20.856], [9.643, 1.841, 16.303], [3.911, 8.289, 20.247], [6.562, 6.618, 24.445], [4.887, 4.961, 16.437], [2.651, 2.983, 18.086], [7.71, 8.372, 24.016], [3.688, 1.06, 20.299], [10.128, 6.553, 20.795], [8.23, 2.638, 14.945], [2.459, 4.87, 24.016], [6.237, 8.369, 22.63], [2.458, 1.371, 24.024], [8.997, 3.122, 24.393], [2.686, -0.714, 19.592], [1.305, -0.38, 24.448], [2.985, 2.696, 11.644], [2.268, 0.936, 16.944], [5.403, 8.5, 18.78], [2.447, 6.73, 20.704], [8.996, -0.381, 24.394], [4.724, 3.146, 20.78], [10.156, -0.295, 20.831], [1.077, 6.412, 19.23], [6.554, -0.38, 24.445], [8.328, -0.68, 19.091], [3.747, -0.377, 24.393], [1.309, 3.124, 24.451], [10.374, 6.623, 22.917], [9.122, 1.371, 20.163], [3.735, 5.073, 20.372], [10.373, 3.119, 22.925], [7.81, 7.24, 19.506], [8.964, 4.873, 22.433], [9.001, 6.624, 24.386], [3.717, 4.868, 22.433], [2.458, 8.375, 24.014], [3.714, 1.375, 22.438], [5.122, 3.116, 22.924], [4.501, -0.24, 15.666], [6.238, 4.866, 22.634], [1.77, 3.132, 15.052], [3.033, 7.249, 18.423], [7.28, 1.7, 19.72], [2.566, 9.546, 13.836], [2.037, 4.53, 19.337], [9.853, 3.195, 20.712], [0.338, 8.37, 18.963], [2.42, 6.043, 12.828], [10.076, 5.017, 16.636], [1.026, 6.353, 17.038], [0.383, 1.755, 14.823], [6.71, 7.625, 18.22], [8.711, 5.771, 16.074], [7.575, 4.036, 15.742], [2.587, 4.751, 13.829], [7.409, 4.836, 12.016], [3.617, 7.26, 12.981], [0.258, 4.652, 15.116], [3.637, 6.599, 15.868], [0.947, 3.19, 16.966], [6.127, 4.86, 14.937], [2.475, 7.36, 16.813], [4.827, 9.46, 12.399], [3.011, 0.139, 15.33], [8.479, -0.617, 17.346], [0.972, 6.954, 13.03], [7.802, 0.769, 16.779], [6.106, 6.254, 17.515], [2.118, 8.992, 16.558], [9.026, 4.823, 20.279]]}, "run_times": ["melt and quench of 2 cells with the learned potential PET-MAD, 64 runs (171 atoms): 2,806 to 5,474 s each on 4 vCPUs (AMD EPYC, Intel Xeon).", "r²SCAN relaxation, 127 runs (171 atoms): 115 to 875 s each on 16 vCPUs (AMD EPYC, Intel Xeon).", "HSE06 single point, 4 runs (171 atoms): 516 to 1,240 s each on 16 vCPUs (AMD EPYC, Intel Xeon)."]}